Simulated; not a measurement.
{"formula": "Ag2HgSnTe3S", "space_group": "Cm", "property": "Mössbauer parameters", "of": {"nucleus": "119Sn"}, "method": {"name": "r²SCAN+rVV10", "program": "dft", "known_error": "In our tests its isomer shifts missed 27 measured ones by 0.12 mm/s on average, and its splittings were typically a quarter off, and too large for tin(II)."}, "notes": ["The parameters are for atoms at rest. Velocities are for the γ ray of 23.87 keV. The splitting has the sign of eQVzz, for the excited level's tabulated quadrupole moment Q of −132 mb (Stone, IAEA, INDC(NDS)-0833, 2021).", "The isomer shift is against CaSnO₃ or SnO₂, from the density at the nucleus by a straight line that is fitted to the measured shifts of 27 sites. How well it ranks similar crystals hasn't been tested.", "Spin–orbit coupling is left out, which can move the gradients at and beside Hg, Sn and Te. In our tests it moved some heavy elements' by next to nothing, and Bi's in Bi₂Se₃ by over half.", "The remaining notes are on the crystal's structure and ground state.", "The ground state's two gaps alone don't show whether spin–orbit coupling has inverted the bands.", "r²SCAN+rVV10 puts Cu's and Ag's filled d levels too high, so such a compound's gap is typically 0.6 to 1.1 eV too narrow, and can close."], "values": {"sites": {"Sn": {"isomer_shift_mm_per_s": 1.86, "quadrupole_splitting_mm_per_s": -0.14, "Vzz_1e21_V_per_m2": 1.58, "asymmetry": 0.8, "Vzz_axis": "at 78° to its shortest bond (to S)"}}}, "structure": {"cell": {"a": 8.739, "b": 8.94, "c": 7.628, "beta": 124.69}, "sites": [["Ag", "4b", 0, 0.219, 0], ["Hg", "2a", 0.5279, 0, 0.4713], ["Sn", "2a", 0.0243, 0, 0.4622], ["Te", "2a", 0.6351, 0, 0.1879], ["Te", "4b", 0.1214, 0.2446, 0.7298], ["S", "2a", 0.1451, 0, 0.2423]], "relaxed_in": "r²SCAN+rVV10", "starting_structure": "a calculated one from the Open Quantum Materials Database"}, "ground_state": {"method": "r²SCAN+rVV10", "program": "dft", "energy_above_hull_meV_per_atom": 46, "magnetic_order": "none"}, "notes_on_the_results": {"notes": ["By Löwdin's projections, Sn's valence shell holds 1.36 s and 2.15 p electrons, of which the p orbital along the axis of Vzz holds 0.73 electrons, and the two across it 0.71 each on average. These counts move charge from anions to cations, so they compare only between sites with like neighbours, and to about 0.03 electron. In our tests an imbalance of under 0.2 electron followed the gradient poorly. In a few test crystals an s electron was worth about +3.6 mm/s of shift, and a p electron −0.4."]}, "run_times": {"this_property": ["r²SCAN+rVV10 single point with electric field gradients (8 atoms, 144 k-points): 37 s on 4 vCPUs (AMD EPYC).", "r²SCAN+rVV10 single point (8 atoms, 144 k-points): 40 s on 4 vCPUs (Intel Xeon).", "Together these used 5.1 vCPU-minutes."]}}